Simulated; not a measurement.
{"formula": "Y8C3Se4S", "space_group": "R-3m", "property": "plasma frequency and Fermi velocity", "method": {"name": "r²SCAN", "program": "The DFT code and BoltzTraP2 26.3.1", "known_error": "In our tests on 28 metals, its plasma frequencies missed the measured ones by 13% in the median and were mostly too high, most of all in the magnets Fe and FeSn, at 1.7 and 2.6 times the measured."}, "notes": ["BoltzTraP2 interpolated the bands from 85 irreducible k-points. The sums over the Fermi surface are at 300 K, without spin–orbit coupling. The plasma frequency is Drude's, unscreened. All electrons are taken to have one mean free path λ, which isn't calculated. Correlations that make electrons heavier are left out."], "structure": {"cell": {"a": 7.654, "c": 19.651}, "sites": [["Y", "6c", 0, 0, 0.2354], ["Y", "18h", 0.1567, 0.8433, 0.0967], ["C", "9d", 0.5, 0, 0.5], ["Se", "3a", 0, 0, 0], ["Se", "9e", 0.5, 0, 0], ["S", "3b", 0, 0, 0.5]], "relaxed_in": "r²SCAN", "starting_structure": "a calculated one from the Alexandria database"}, "values": {"plasma_frequency_eV": 3.39, "rms_fermi_velocity_1e5_m_per_s": 6.42, "resistivity_times_mean_free_path_1e-16_ohm_m2": 28.2, "lowest_plasma_frequency_eV": 3.13, "highest_plasma_frequency_eV": 3.51, "resistivity_times_mean_free_path_along_best_axis_1e-16_ohm_m2": 26.8, "resistivity_times_mean_free_path_along_worst_axis_1e-16_ohm_m2": 31.4}, "ground_state": {"method": "r²SCAN", "program": "dft", "energy_above_hull_meV_per_atom": 3, "magnetic_order": "none"}, "notes_on_the_results": {"notes": ["The plasma frequency is 3.51 eV in the ab plane and 3.13 along c, with a root mean square of 3.39. On their own k-mesh, these sums have 0.22 states per eV and atom at the Fermi level.", "The resistivity times λ is 26.8 × 10⁻¹⁶ Ω m² in the ab plane and 31.4 along c, with a harmonic mean of 28.2."]}, "run_times": {"this_property": ["r²SCAN single point with band energies, 3 runs (16 atoms, 5×5×5 k-mesh): from 12 s (bands at 32 k-points) to 26 s (bands at 320 k-points) on 16 vCPUs (AMD EPYC), summing to 51 s.", "BoltzTraP2, band interpolation and Boltzmann transport, 2 runs (16 atoms, 3 bands): 3 s (85 irreducible k-points) and 4 s (32 irreducible k-points) on 4 vCPUs (AMD EPYC).", "Together these used 14 vCPU-minutes."]}}